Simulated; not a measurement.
{"formula": "Ti4Co2Zn5", "space_group": "P2/m", "property": "relaxed structure and formation energy", "method": {"name": "r²SCAN", "program": "dft", "known_error": "On magnetic metals in our tests, it missed measured formation enthalpies by 0.08 eV per atom and volumes by 2% on average. Its competing phases and elements may have used any of our builds. Put on one zero, their energies agreed within 0.13 meV per atom in nine of ten, but about one magnetic run in fifty ended in another state."}, "notes": ["A learned potential took the relaxation's first steps, and DFT finished it. No distortion of lower symmetry was looked for, except any that an order of spins or orbitals brings, so the crystal may be unstable against one.", "The hull is built from a list of measured and predicted phases of these elements, in the same method. Most of those were relaxed by a learned potential and then loosely by DFT, which in a few left the potential's cell as it was.", "In our tests the cohesive energies of 22 transition metals missed by 0.4 eV per atom on average, and a compound carries its elements' errors in proportion.", "The states at the Fermi level are averaged over about 0.1 eV.", "A label such as Ti1 counts that element's sites, in the structure's order.", "The formation energy is relative to ω-Ti (lower in r²SCAN than its usual form), ferromagnetic fcc Co (lower in r²SCAN than its usual form) and hcp Zn.", "Our list of phases has no other structure of this formula, so none was compared.", "r²SCAN puts the magnetic metals Cr, Fe and Co too low in energy beside many of their compounds, so one that has been made can seem unstable, most of all where that element is among its competing phases. In our tests, the formation energies of CoSb, Co₂P, Zr₂Co, HfCo₂, FeGe, FeSi and Cr₃Si lay about 0.1 to 0.2 eV per atom above measured ones, but those of Pt's alloys with Cr or Fe (CrPt₃, FePt, FePt₃ and Fe₃Pt) lay about as far below.", "r²SCAN can give a metal moments that are too large, or that the real one lacks, and can choose the wrong order."], "structure": {"cell": {"a": 6.669, "b": 2.881, "c": 8.394, "beta": 93}, "sites": [["Ti", "2m", 0.2725, 0, 0.5514], ["Ti", "2m", 0.3456, 0, 0.1364], ["Co", "2n", 0.4299, 0.5, 0.3573], ["Zn", "1b", 0, 0.5, 0], ["Zn", "2n", 0.0507, 0.5, 0.312], ["Zn", "2n", 0.303, 0.5, 0.8427]], "relaxed_in": "r²SCAN", "before_relaxation": {"source": "a calculated one from the Alexandria database", "space_group": "P2/m", "cell": {"a": 6.755, "b": 2.925, "c": 8.383, "beta": 93.05}, "sites": [["Ti", "2m", 0.2781, 0, 0.5551], ["Ti", "2m", 0.3429, 0, 0.1414], ["Co", "2n", 0.4277, 0.5, 0.3579], ["Zn", "1b", 0, 0.5, 0], ["Zn", "2n", 0.0479, 0.5, 0.3195], ["Zn", "2n", 0.3085, 0.5, 0.847]]}}, "values": {"formation_energy_eV_per_atom": -0.214, "energy_above_hull_meV_per_atom": 108, "cohesive_energy_eV_per_atom": 3.45, "band_gap_eV": 0.0, "states_at_fermi_level_per_eV_per_atom": 0.57, "unenhanced_sommerfeld_coefficient_mJ_per_K2_per_mol_of_atoms": 1.35, "density_g_per_cm3": 6.56, "volume_Å3_per_atom": 14.64, "magnetic_order": "antiferromagnetic", "kind_of_order_is_decided_in_this_method": true, "net_moment_μB_per_formula_unit": 0.0, "dimensions_of_bonding": 3, "is_polar": false, "nearest_neighbours_Å": {"Ti–Co": 2.39, "Zn–Zn": 2.47, "Co–Zn": 2.51}, "neighbours": {"Ti1": "4 Co (2 at 2.45 and 2 at 2.54 Å), 6 Zn (2 at 2.83, 2 at 2.84 and 2 at 2.88 Å) and 2 Ti at 2.88 Å", "Ti2": "2 Co at 2.39 Å (74° apart), 8 Zn (2 at 2.75, 2 at 2.86 and 4 at 2.90 Å) and 3 Ti (2 at 2.88 and 1 at 3.16 Å)", "Co": "6 Ti (2 at 2.39, 2 at 2.45 and 2 at 2.54 Å), 2 Zn at 2.51 and 2.54 Å and 3 Co (1 at 2.53 and 2 at 2.88 Å)", "Zn1": "6 Zn (2 at 2.47, 2 at 2.62 and 2 at 2.88 Å) and 4 Ti at 2.90 Å", "Zn2": "1 Co at 2.54 Å, 5 Zn (4 at 2.62 to 2.88 and 1 at 3.26 Å) and 6 Ti (2 at 2.83, 2 at 2.88 and 2 at 2.90 Å)", "Zn3": "4 Zn (1 at 2.47, 1 at 2.63 and 2 at 2.88 Å), 1 Co at 2.51 Å and 6 Ti (2 at 2.75, 2 at 2.84 and 2 at 2.86 Å)"}, "lowest_mixture_of_other_formulas": [{"formula": "TiZn2", "space_group": "P6_3/mmc", "share_of_atoms": 0.636, "formation_energy_eV_per_atom": -0.29, "structure_is_from": "the Materials Project"}, {"formula": "Ti3Co4Zn", "space_group": "R-3m", "share_of_atoms": 0.242, "formation_energy_eV_per_atom": -0.363, "structure_is_from": "Alexandria"}, {"formula": "TiCo", "space_group": "Pm-3m", "share_of_atoms": 0.121, "formation_energy_eV_per_atom": -0.408, "structure_is_from": "the Materials Project"}], "energy_above_that_mixture_meV_per_atom": 108}, "run_times": {"relaxation_and_ground_state": ["The learned potential PET-OMat, first guess at the structure, which DFT may not use (11 atoms): 13 s on 4 vCPUs (AMD EPYC).", "r²SCAN single point, 2 runs (11 atoms): 15 s (280 k-points, light settings) and 22 s (60 k-points, spin-polarised) on 4 vCPUs (AMD EPYC).", "r²SCAN single point, 24 runs (spin-polarised): from 8 s (11 atoms, 280 k-points, light settings) to 58 s (22 atoms, 288 k-points) on 16 vCPUs (AMD EPYC), summing to 9.0 min.", "r²SCAN relaxation, 3 runs (spin-polarised): from 27 s (11 atoms, 264 k-points, 6 steps) to 62 s (22 atoms, 288 k-points, 4 steps) on 16 vCPUs (AMD EPYC), summing to 2.4 min.", "r²SCAN single point, 16 runs (22 atoms, spin-polarised, light settings): from 99 s (144 k-points) to 4.2 min (160 k-points) on 16 vCPUs (AMD EPYC), summing to 39 min.", "r²SCAN single point with band energies (22 atoms, 288 k-points, bands at 222 k-points, spin-polarised): 90 s on 16 vCPUs (AMD EPYC).", "Together these used 14 vCPU-hours."]}}